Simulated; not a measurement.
{"formula": "BaZr(PO4)2", "space_group": "P-3", "property": "orbital make-up of the electronic states", "method": {"name": "r²SCAN, with Löwdin's projections of the states", "program": "our DFT code", "known_error": "In our tests on 61 crystals, our DFT code and VASP agreed within 0.05 eV on a centre and 1 point on a share nine times in ten, but another choice of orbitals often changes a share by 10 to 60% of itself, and typically moves a centre by 0.1 eV, or by 0.3 for an early metal's d and 0.7 for a metal's p."}, "notes": ["Our DFT code projects the states on free atoms' orbitals, made orthogonal by Löwdin's method, and our own script averages over energy, so counts and shares are approximate.", "A shell's centre is the mean energy of the middle 80% of its filled states, over all its element's atoms, and its marks are the means around their 10% and 90% points. Its count includes its share of the bonds, so a formally empty shell has one too.", "What a shell has below the lowest energy that is counted, as in the 2s bands of N, O and F, is left out, so its count can be short.", "Energies are from the valence-band top, and states are counted down to −12 eV, or −17 for Ba 5p. A shell may have gaps between its marks, so its centre is a mean and needn't be a level. Weight in a distant band can pull a mark far out, and the centre too.", "The shares of the highest filled and the lowest empty state are means over any states that are degenerate with them. Those within 0.3 eV can differ, since a flatter band nearby can outweigh that state.", "The rest of the states lies in shells that aren't named, such as most elements' outer s, or in no orbital, as between the atoms. Most metals' empty p shells aren't projected on, so their neighbours' counts and shares take in part of that weight.", "The empty d shell of Ba is projected on for the shares, and not for the counts.", "The d shell of Ba is wide enough to take in part of the neighbours' states, so its weight in the filled states can be too high.", "These states are calculated without spin–orbit coupling, which would split Ba 5p.", "The remaining notes are on the crystal's structure and ground state.", "The gap in r²SCAN is typically 20 to 30% too narrow, by our tests."], "structure": {"cell": {"a": 5.143, "c": 7.669}, "sites": [["Ba", "1a", 0, 0, 0], ["Zr", "1b", 0, 0, 0.5], ["P", "2d", "1/3", "2/3", 0.2605], ["O", "2d", "1/3", "2/3", 0.064], ["O", "6g", 0.1028, 0.3532, 0.3313]], "relaxed_in": "r²SCAN", "starting_structure": "a calculated one from the Alexandria database"}, "values": {"filled_shells": {"Ba 5p": {"electrons_per_atom": 6.0, "centre_eV": -10.23, "lower_mark_eV": -10.4, "upper_mark_eV": -9.8}, "Zr 4d": {"electrons_per_atom": 1.7, "centre_eV": -4.09, "lower_mark_eV": -7.5, "upper_mark_eV": -1.3}, "P 3p": {"electrons_per_atom": 1.0, "centre_eV": -4.79, "lower_mark_eV": -6.1, "upper_mark_eV": -2.2}, "O 2p": {"electrons_per_atom": 5.0, "centre_eV": -2.51, "lower_mark_eV": -6.0, "upper_mark_eV": -0.3}}, "shares_within_0.3_eV_of_the_valence_band_top_percent": {"O 2p": 96, "Ba 5d": 1, "Zr 4d": 1, "P 3p": 1, "the rest": 2}, "shares_within_0.3_eV_of_the_conduction_band_bottom_percent": {"Zr 4d": 79, "O 2p": 10, "P 3p": 4, "Ba 5d": 2, "the rest": 5}, "shares_of_the_highest_filled_state_percent": {"O 2p": 96, "Zr 4d": 1, "P 3p": 1, "the rest": 2}, "shares_of_the_lowest_empty_state_percent": {"Zr 4d": 74, "O 2p": 9, "P 3p": 7, "Ba 5d": 2, "the rest": 8}}, "ground_state": {"method": "r²SCAN", "program": "our DFT code", "energy_above_hull_meV_per_atom": 0, "magnetic_order": "none"}, "notes_on_the_results": {"notes": ["The highest energy at which Ba 5p holds most of the states is −10.13 eV, and the next band begins 2.00 eV above that."]}, "run_times": {"this_property": ["Our DFT code, r²SCAN single point with density of states, 2 runs (12 atoms, 144 k-points, 1,352-point k-mesh for the density of states): 16 to 18 s each on 16 vCPUs (AMD EPYC).", "Of these, the runs added for the analysis of the shells (methods run: r²SCAN) used 4.8 vCPU-minutes.", "Of these, the runs added for the analysis of the band edges (methods run: r²SCAN) used 4.3 vCPU-minutes.", "A calculation may also rest on runs that weren't added for it."]}}